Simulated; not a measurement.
{"formula": "SrSe", "space_group": "Fm-3m", "property": "relaxed structure and ground state", "method": {"name": "PBEsol", "program": "VASP 6.6.1", "in_general": "The crystal is relaxed with density functional theory in VASP, a plane-wave PAW code, using PBEsol, a GGA functional, with spin. DFT starts from a learned potential's guess (PET-MAD or PET-OMat) where that lies near the starting structure, and from the starting structure too where the guess goes far. A few collinear magnetic orders are tried wherever a moment survives, and the relaxation keeps the starting symmetry unless such an order lowers it. All this is at 0 K, for perfectly ordered crystals, without zero-point energy, spin–orbit coupling, a Hubbard U or long-range dispersion forces. VASP gives the energies, forces and stresses, and our own optimiser moves the atoms and the cell, with the stress corrected for the finite cutoff."}, "values": {"volume_Å3_per_atom": 29.82, "density_g_per_cm3": 4.64, "formation_energy_eV_per_atom": -2.076, "band_gap_eV": 2.04, "least_direct_gap_eV": 2.63, "magnetic_order": "none"}, "structure": {"cell": {"a": 6.202}, "sites": [["Sr", "4a", 0, 0, 0], ["Se", "4b", 0.5, 0.5, 0.5]], "relaxed_in": "PBEsol", "starting_structure": "a measured one from the Crystallography Open Database", "before_relaxation": {"space_group": "Fm-3m", "cell": {"a": 6.23}, "sites": [["Sr", "4a", 0, 0, 0], ["Se", "4b", 0.5, 0.5, 0.5]]}}, "measured": ["Measured at an unlisted temperature: a = 6.230 Å (Wyckoff, Crystal Structures, volume 1, 1963; COD 9008729). The relaxed volume is 1.3% smaller."], "notes_on_the_results": {"notes": ["Relaxed SrSe: space group Fm-3m, 2 atoms in the primitive cell, 29.82 Å³ per atom, 4.64 g/cm³", "Neighbours: Sr has 6 Se at 3.10 Å [SrSe₆ octahedron]. Se has 6 Sr at 3.10 Å.", "Formation energy: −2.076 eV per atom, from fcc Sr (space group Fm-3m) and trigonal Se (space group P3_121).", "Magnetism: no moments survive from a start with parallel spins.", "Band gap (PBEsol): 2.04 eV, indirect, from Γ to X. The least direct gap is 2.63 eV, at X."]}, "run_times": {"this_calculation": ["VASP, PBEsol single point, 2 runs (2 atoms): 8 s (4×4×4 k-mesh, spin-polarised, light settings) and 12 s (7×7×7 k-mesh) on 16 vCPUs (AMD EPYC).", "The learned potential PET-OMat, finite-difference Hessian to precondition DFT's relaxation (2 atoms): 10 s on 4 vCPUs (AMD EPYC).", "VASP, PBEsol relaxation (2 atoms, 4×4×4 k-mesh, 3 steps): 14 s on 16 vCPUs (AMD EPYC).", "VASP, PBEsol single point with band energies (2 atoms, 6×6×6 k-mesh, bands at 52 k-points): 13 s on 16 vCPUs (AMD EPYC).", "Together these used 13 vCPU-minutes."]}}